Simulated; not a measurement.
{"formula": "VMoO5", "space_group": "P4/n", "property": "a magnetic insulator's quasiparticle gap, and each spin's band edges", "method": {"name": "spin-polarised G₀W₀, starting from the crystal as relaxed in r²SCAN+U+rVV10 (U = 1 eV on V and 2.7 eV on Mo)", "program": "VASP 6.6.1; our DFT code", "settings": {"start": "r²SCAN"}, "as_run": ["G₀W₀ from r²SCAN, by VASP, on its structure and magnetic order from r²SCAN+U+rVV10, with the screening's full dependence on frequency and without spin–orbit coupling or phonons. The d orbitals of V are filled as in the ground state, but neither r²SCAN nor G₀W₀ has a U.", "The shifts are those of like states in self-consistent r²SCAN+U, at the edges' k-points and others near them in energy. That run has a U of 4 eV, starts from the collinear filling of the d orbitals, and tries no other."], "by_quantity": ["band gap, least direct gap: G₀W₀ from r²SCAN", "band gap: G₀W₀ from r²SCAN with spin–orbit coupling"], "spin_orbit_shift_from": {"band gap": "r²SCAN+U"}, "in_general": "One step of many-body perturbation theory corrects each spin's band edges, in the ground state's magnetic order. Multiplets and phonons are left out, as is spin–orbit coupling unless named. Against 15 magnets' measured, mostly optical gaps, G₀W₀ from r²SCAN missed by 0.35 eV on average. From HSE06 it was near for Mn²⁺, and otherwise 0.8–1.8 eV too wide. In one more, nearly gapless in r²SCAN, both were far too narrow. VASP calculates every self-energy. Our own scripts extrapolate its results in mesh and basis, carry the basis's effect from state to state by a fit, interpolate between k-points, and add spin–orbit shifts from r²SCAN+U, or else PBEsol+U.", "caveats": ["In tests on several magnets, a second GW code with other pseudopotentials gave gaps up to 0.6 eV wider or narrower, which the stated numerical error doesn't cover."]}, "values": {"band_gap_by_G₀W₀_from_r²SCAN_in_eV": 2.32, "least_direct_gap_within_one_spin_by_G₀W₀_from_r²SCAN_in_eV": 2.32, "splitting_of_the_conduction_edge_between_the_spins_by_G₀W₀_from_r²SCAN_in_eV": 0, "splitting_of_the_valence_edge_between_the_spins_by_G₀W₀_from_r²SCAN_in_eV": 0, "edges_in_opposite_spins_by_G₀W₀_from_r²SCAN": false, "band_gap_of_the_r²SCAN_run_from_which_G₀W₀_starts_in_eV": 1.3, "margin_from_the_conduction_edge_up_to_the_lowest_empty_d_level_by_G₀W₀_from_r²SCAN_in_eV": 0, "band_gap_by_G₀W₀_from_r²SCAN_with_spin–orbit_coupling_in_eV": 2.31, "splitting_of_the_conduction_edge_between_the_spins_by_G₀W₀_from_r²SCAN_with_spin–orbit_coupling_in_eV": 0, "margin_from_the_conduction_edge_up_to_the_lowest_empty_d_level_by_G₀W₀_from_r²SCAN_with_spin–orbit_coupling_in_eV": 0}, "structure": {"origin_choice": 2, "cell": {"a": 6.552, "c": 4.127}, "sites": [["V", "2c", 0.25, 0.25, 0.3434], ["Mo", "2a", 0.25, 0.75, 0], ["O", "2c", 0.25, 0.25, 0.7325], ["O", "8g", 0.0367, 0.6911, 0.7563]], "relaxed_in": "r²SCAN+U+rVV10 (U = 1 eV on V and 2.7 eV on Mo)", "starting_structure": "a measured one from the Crystallography Open Database"}, "notes_on_the_results": {"notes": ["G₀W₀ from r²SCAN, by VASP, on its structure and magnetic order from r²SCAN+U+rVV10, with the screening's full dependence on frequency and without spin–orbit coupling or phonons. The d orbitals of V are filled as in the ground state, but neither r²SCAN nor G₀W₀ has a U.", "Band gap by G₀W₀: 2.32 eV, direct, at M. Other k-points, in another valley or along a flat band, lie so near an edge in energy that whether the gap is direct is too close to tell.", "By their charge within the atoms' spheres, the states at the top are 72% V d, and those at the bottom 39% V d, 26% Mo d and 15% O p. In these runs r²SCAN's own gap is 1.30 eV. The electrons' permittivity ε∞, in the RPA on r²SCAN's orbitals, is 4.8 on the finest mesh. The quasiparticles' weights Z are 0.69 at the top and 0.72 at the bottom.", "Convergence: meshes of 8 and 12 k-points, with the screening and the empty bands cut off at 100 eV, put the two edge states 2.49 eV apart. Extrapolating the mesh changes that by +0.02 eV, and extrapolating the basis by −0.19 eV. These steps are numerical, and only their sum is G₀W₀'s gap. The basis's effect was found on a coarse mesh, with cutoffs of up to 330 eV, and carried to these states by a fit on their orbitals. The gap's numerical error is about ±0.09 eV, mostly from the basis.", "With spin–orbit coupling and the spins along c, the gap is 2.31 eV. The shifts are those of like states in self-consistent r²SCAN+U, at the edges' k-points and others near them in energy. That run has a U of 4 eV, starts from the collinear filling of the d orbitals, and tries no other."], "on_the_method": {"caveats": ["The gap's numerical error is about ±0.09 eV, mostly from the basis."], "uncertainty_of_the_calculation": {"band gap": "0.09 eV"}}}, "run_times": {"this_calculation": ["Our DFT code, r²SCAN+U+rVV10 single point with band energies (14 atoms, 192 k-points, bands at 2 k-points, spin-polarised): 18 s on 16 vCPUs (AMD EPYC)."]}}